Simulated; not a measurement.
{"formula": "Co3Al", "space_group": "Pmmn", "property": "relaxed structure and formation energy", "method": {"name": "r²SCAN", "program": "dft", "known_error": "On magnetic metals in our tests, it missed measured formation enthalpies by 0.08 eV per atom and volumes by 2% on average. Its competing phases and elements may have used any of our builds. Put on one zero, their energies agreed within 0.13 meV per atom in nine of ten, but about one magnetic run in fifty ended in another state."}, "notes": ["A learned potential took the relaxation's first steps, and DFT finished it. No distortion of lower symmetry was looked for, except any that an order of spins or orbitals brings, so the crystal may be unstable against one.", "The hull is built from a list of measured and predicted phases of these elements, in the same method. Most of those were relaxed by a learned potential and then loosely by DFT, which in a few left the potential's cell as it was.", "In our tests the cohesive energies of 22 transition metals missed by 0.4 eV per atom on average, and a compound carries its elements' errors in proportion.", "The states at the Fermi level are averaged over about 0.1 eV.", "A label such as Co1 counts that element's sites, in the structure's order.", "The formation energy is relative to ferromagnetic fcc Co (lower in r²SCAN than its usual form) and fcc Al.", "r²SCAN puts the magnetic metals Cr, Fe and Co too low in energy beside many of their compounds, so one that has been made can seem unstable, most of all where that element is among its competing phases. In our tests, the formation energies of CoSb, Co₂P, Zr₂Co, HfCo₂, FeGe, FeSi and Cr₃Si lay about 0.1 to 0.2 eV per atom above measured ones, but those of Pt's alloys with Cr or Fe (CrPt₃, FePt, FePt₃ and Fe₃Pt) lay about as far below.", "r²SCAN can give a metal moments that are too large, or that the real one lacks, and can choose the wrong order."], "values": {"formation_energy_eV_per_atom": -0.137, "energy_above_hull_meV_per_atom": 132, "cohesive_energy_eV_per_atom": 4.58, "band_gap_eV": 0.0, "states_at_fermi_level_per_eV_per_atom": 0.6, "unenhanced_sommerfeld_coefficient_mJ_per_K2_per_mol_of_atoms": 1.41, "density_g_per_cm3": 7.49, "volume_Å3_per_atom": 11.29, "magnetic_order": "ferromagnetic", "kind_of_order_is_decided_in_this_method": true, "net_moment_μB_per_formula_unit": 4.69, "dimensions_of_bonding": 3, "is_polar": false, "nearest_neighbours_Å": {"Co–Co": 2.42, "Co–Al": 2.46}, "neighbours": {"Co1": "4 Al (2 at 2.46 and 2 at 2.52 Å) and 8 Co (2 at 2.49, 2 at 2.53 and 4 at 2.55 Å) [anticuboctahedron]", "Co2": "8 Co at 2.42 to 2.55 Å and 4 Al (2 at 2.53 and 2 at 2.54 Å) [anticuboctahedron]", "Al": "12 Co at 2.46 to 2.54 Å [anticuboctahedron]"}, "shortest_distances_of_other_pairs_Å": {"Al–Al": 3.52}, "lowest_mixture_of_other_formulas": [{"formula": "CoAl", "space_group": "Pm-3m", "share_of_atoms": 0.5, "formation_energy_eV_per_atom": -0.537, "structure_is_from": "the Materials Project"}, {"formula": "Co", "share_of_atoms": 0.5}], "energy_above_that_mixture_meV_per_atom": 132}, "structure": {"origin_choice": 2, "cell": {"a": 4.167, "b": 4.927, "c": 4.401}, "sites": [["Co", "2a", 0.25, 0.25, 0.164], ["Co", "4e", 0.25, 0.0047, 0.6597], ["Al", "2b", 0.25, 0.75, 0.1598]], "relaxed_in": "r²SCAN", "before_relaxation": {"source": "a calculated one from the Alexandria database", "space_group": "Pmmn", "origin_choice": 2, "cell": {"a": 4.113, "b": 5.061, "c": 4.381}, "sites": [["Co", "2a", 0.25, 0.25, 0.1711], ["Co", "4e", 0.25, 0.0033, 0.661], ["Al", "2b", 0.25, 0.75, 0.1616]]}}, "notes_on_the_results": {"notes": ["Another structure of this formula, one built by analogy with a form of Fe₃Al, in space group Fm-3m, lies 88 meV per atom below the crystal. That structure has a formation energy of −0.225 eV per atom and 11.2 Å³ per atom, and is listed with 4 atoms in its primitive cell. On its own mesh of k-points, that structure's gap is zero in r²SCAN."]}, "run_times": {"relaxation_and_ground_state": ["The learned potential PET-OMat, first guess at the structure, which DFT may not use (8 atoms): 7 s on 4 vCPUs (Intel Xeon).", "r²SCAN single point, 15 runs: from 9 s (8 atoms, 96 k-points, spin-polarised) to 59 s (16 atoms, 168 k-points, spin-polarised, light settings) on 4 vCPUs (Intel Xeon), summing to 6.8 min.", "r²SCAN single point, 11 runs (spin-polarised): from 6 s (16 atoms, 180 k-points, light settings) to 35 s (16 atoms, 448 k-points) on 16 vCPUs, summing to 2.7 min.", "r²SCAN relaxation, 5 runs (spin-polarised): from 9 s (8 atoms, 420 k-points, 7 steps) to 30 s (16 atoms, 216 k-points, 6 steps) on 16 vCPUs, summing to 1.7 min.", "r²SCAN single point with band energies (8 atoms, 1,008 k-points, bands at 408 k-points, spin-polarised): 11 s on 16 vCPUs (AMD EPYC).", "Together these used 1.7 vCPU-hours."]}}